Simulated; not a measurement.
{"formula": "As2Te", "space_group": "P-3m1", "property": "plasma frequency and Fermi velocity", "method": {"name": "r²SCAN+rVV10", "program": "The DFT code and BoltzTraP2 26.3.1", "known_error": "In our tests on 28 metals, its plasma frequencies missed the measured ones by 13% in the median and were mostly too high, most of all in the magnets Fe and FeSn, at 1.7 and 2.6 times the measured."}, "notes": ["BoltzTraP2 interpolated the bands from 15207 irreducible k-points. The sums over the Fermi surface are at 300 K, without spin–orbit coupling. The plasma frequency is Drude's, unscreened. All electrons are taken to have one mean free path λ, which isn't calculated. Correlations that make electrons heavier are left out."], "caution": "Some of these results are doubtful; see the notes after them.", "structure": {"cell": {"a": 3.925, "c": 16.829}, "sites": [["As", "2c", 0, 0, 0.3639], ["As", "2d", "1/3", "2/3", 0.1129], ["As", "2d", "1/3", "2/3", 0.4371], ["Te", "1a", 0, 0, 0], ["Te", "2d", "1/3", "2/3", 0.7901]], "relaxed_in": "r²SCAN+rVV10", "starting_structure": "a calculated one from the Alexandria database"}, "values": {"plasma_frequency_eV": 1.48, "rms_fermi_velocity_1e5_m_per_s": 6.06, "resistivity_times_mean_free_path_1e-16_ohm_m2": 143, "lowest_plasma_frequency_eV": 1.06, "highest_plasma_frequency_eV": 1.65, "resistivity_times_mean_free_path_along_best_axis_1e-16_ohm_m2": 119, "resistivity_times_mean_free_path_along_worst_axis_1e-16_ohm_m2": 235}, "ground_state": {"method": "r²SCAN+rVV10", "program": "dft", "energy_above_hull_meV_per_atom": 51, "magnetic_order": "none"}, "notes_on_the_results": {"notes": ["The plasma frequency is 1.65 eV in the ab plane and 1.06 along c, with a root mean square of 1.48. On their own k-mesh, these sums have 0.057 states per eV and atom at the Fermi level.", "The resistivity times λ is 119 × 10⁻¹⁶ Ω m² in the ab plane and 235 along c, with a harmonic mean of 143.", "In this method it has few carriers, whose number rests on a slight overlap of the bands, so these figures are only rough."]}, "run_times": {"this_property": ["r²SCAN+rVV10 single point with band energies, 22 runs (9 atoms, 300 k-points): from 8 s (bands at 48 k-points) to 74 s (bands at 1,901 k-points) on 16 vCPUs (AMD EPYC), summing to 14 min.", "BoltzTraP2, band interpolation and Boltzmann transport, 5 runs (9 atoms): from 2 s (3 bands, 48 irreducible k-points) to 27 s (5 bands, 2,080 irreducible k-points) on 4 vCPUs (Intel Xeon), summing to 44 s.", "BoltzTraP2, band interpolation and Boltzmann transport, 2 runs (9 atoms, 5 bands): 1.9 min (5,443 irreducible k-points) and 21 min (15,207 irreducible k-points) on 32 vCPUs (AMD EPYC).", "Together these used 16 vCPU-hours."]}}